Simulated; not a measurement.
{"formula": "CoAsS", "space_group": "Pca2_1", "property": "refractive index and optical absorption", "method": {"name": "r²SCAN by independent particles, moved to HSE06's gap, without excitons, local fields, phonons or spin–orbit coupling", "program": "dft", "known_error": "In our tests on 54 crystals with direct gaps over 1.2 eV, it missed the refractive index measured below the gap by 3% on average, while Abbe numbers were about a quarter too high, and absorption near the edge was often only half the measured."}, "notes": ["The onsets share the error of HSE06's gap. In our tests on eight compounds of Cr, Fe, Co or Ni without moments, HSE06's gap was always wider than the measured one, by 0.5 to 2.3 eV, about as much as it lay above plain r²SCAN's.", "Coordinates of k are in the reciprocal axes of the conventional cell.", "The remaining notes are on the crystal's structure and ground state.", "A real form can lie above another if it is made at high pressure or temperature. DFT can also misrank two forms, as r²SCAN puts rutile above anatase, and hcp Co above bcc.", "The gap in r²SCAN is typically 20 to 30% too narrow, by our tests."], "caution": "Some of these results are doubtful; see the notes after them.", "structure": {"cell": {"a": 5.561, "b": 5.567, "c": 5.556}, "sites": [["Co", "4a", 0.0051, 0.2408, 0], ["As", "4a", 0.1198, 0.6305, 0.1178], ["S", "4a", 0.1175, 0.1307, 0.3808]], "relaxed_in": "r²SCAN", "starting_structure": "a measured one from the Crystallography Open Database"}, "values": {"refractive_index_at_long_wavelengths": 3.95, "electronic_permittivity": 15.6, "refractive_index_at_589_nm": 5.01, "refractive_index_at_589_nm_by_polarisation": {"along a": 5.01, "along b": 5.05, "along c": 4.97}, "birefringence_at_long_wavelengths": 0.01, "birefringence_at_589_nm": 0.078, "abbe_number": null, "onset_of_direct_absorption_at_1_per_μm_eV": 2.13, "onset_above_band_gap_eV": 0.36, "onset_of_direct_absorption_at_10_per_μm_eV": 2.32, "direct_absorption_at_589_nm_per_μm": 0, "efficiency_of_an_ideal_solar_cell_0.5_μm_thick_by_direct_absorption_percent": 15.9}, "ground_state": {"method": "r²SCAN", "program": "dft", "energy_above_hull_meV_per_atom": 6, "magnetic_order": "none"}, "notes_on_the_results": {"notes": ["Every transition is moved up by 0.71 eV, which makes the least direct gap 2.12 eV, as in HSE06. The band gap in HSE06 is 1.77 eV, and without phonons nothing is absorbed between the two.", "The transition across r²SCAN's least direct gap, at a point near k = (0.06, 0.25, 0), is weak: its Kane energy 2|p|²/m is 0.16 eV, as a mean over polarisations (0.11 along a, 0.04 along b and 0.34 along c). The first transition at that point whose mean Kane energy is 1 eV or more lies 1.74 eV higher.", "The polarisations' onsets lie close together: their spread, from where one reaches 1 per μm to where all do, is 0.03 eV.", "Up to 9 eV, the mean ε₂, smoothed, has a peak of 31 at 3.0 eV.", "The mean index rises by 1.2752 from 656 to 486 nm, for an Abbe number of 3.2, which doesn't count, since the crystal absorbs at or near those wavelengths.", "Sunlight (AM1.5G) offers 20.5 mA/cm² above the band gap of 1.77 eV, of which a film 500 nm thick on a mirror, with no reflection at its front, absorbs 11.8 by direct transitions. With only the radiative loss of a perfect absorber with that gap, a film's efficiency would be 15.9%. With so indirect a gap a real film also absorbs with a phonon's help, as silicon does, and could be far more efficient.", "If this gap lies between the filled and the empty d levels of Co, HSE06 may overstate it, since in pyrite it sets such levels over 1 eV farther apart than GW does (Zhang and Jiang, 2021, Front. Chem. 9, 747972). The onsets would then be too high, and the index too low.", "The remaining notes are on the crystal's structure and ground state.", "The crystal lies 6 meV per atom above another structure of this formula, one from the Materials Project in space group Pmn2_1."]}, "run_times": {"this_property": ["HSE06 single point with band energies (12 atoms, 5×5×5 k-mesh, bands at 8 k-points): 59 s on 16 vCPUs (AMD EPYC).", "r²SCAN single point with independent-particle optics, 2 runs (12 atoms, 96 k-points): 19 s (1 k-point for the optics, 37 empty bands) and 5.9 min (58 empty bands) on 4 vCPUs (AMD EPYC).", "Together these used 41 vCPU-minutes."]}}